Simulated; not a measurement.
{"formula": "BaSrPb2O6", "space_group": "Pmc2_1", "property": "orbital make-up of the electronic states", "method": {"name": "r²SCAN, with Löwdin's projections of the states", "program": "our DFT code", "known_error": "In our tests on 61 crystals, our DFT code and VASP agreed within 0.05 eV on a centre and 1 point on a share nine times in ten, but another choice of orbitals often changes a share by 10 to 60% of itself, and typically moves a centre by 0.1 eV, or by 0.3 for an early metal's d and 0.7 for a metal's p."}, "notes": ["Our DFT code projects the states on free atoms' orbitals, made orthogonal by Löwdin's method, and our own script averages over energy, so counts and shares are approximate.", "A shell's centre is the mean energy of the middle 80% of its filled states, over all its element's atoms, and its marks are the means around their 10% and 90% points. Its count includes its share of the bonds, so a formally empty shell has one too.", "What a shell has below the lowest energy that is counted, as in the 2s bands of N, O and F, is left out, so its count can be short.", "Energies are from the valence-band top, and states are counted down to −12 eV, or −17 for Ba 5p and Pb 6s. A shell may have gaps between its marks, so its centre is a mean and needn't be a level. Weight in a distant band can pull a mark far out, and the centre too.", "The shares of the highest filled and the lowest empty state are means over any states that are degenerate with them. Those within 0.3 eV can differ, since a flatter band nearby can outweigh that state.", "The rest of the states lies in shells that aren't named, such as most elements' outer s, or in no orbital, as between the atoms. Most metals' empty p shells aren't projected on, so their neighbours' counts and shares take in part of that weight.", "The empty d shells of Ba and Sr are projected on for the shares, and not for the counts.", "The d shells of Ba and Sr are wide enough to take in part of the neighbours' states, so their weight in the filled states can be too high.", "These states are calculated without spin–orbit coupling, which would split Ba 5p and Pb 6p."], "structure": {"cell": {"a": 8.487, "b": 5.986, "c": 6.029}, "sites": [["Ba", "2a", 0, 0.2421, 0], ["Sr", "2b", 0.5, 0.2564, 0.0709], ["Pb", "4c", 0.2552, 0.2496, 0.5296], ["O", "2a", 0, 0.3142, 0.5371], ["O", "2b", 0.5, 0.1593, 0.4929], ["O", "4c", 0.2187, 0.0413, 0.2378], ["O", "4c", 0.3015, 0.4614, 0.8154]], "relaxed_in": "r²SCAN", "starting_structure": "a calculated one from the Materials Project"}, "values": {"filled_shells": {"Ba 5p": {"electrons_per_atom": 5.9, "centre_eV": -10.11, "lower_mark_eV": -10.2, "upper_mark_eV": -9.1}, "Pb 6s": {"electrons_per_atom": 0.9, "centre_eV": -6.69, "lower_mark_eV": -8.9, "upper_mark_eV": -4.2}, "Pb 6p": {"electrons_per_atom": 0.9, "centre_eV": -2.93, "lower_mark_eV": -5.1, "upper_mark_eV": -1.5}, "O 2p": {"electrons_per_atom": 5.1, "centre_eV": -1.34, "lower_mark_eV": -4.1, "upper_mark_eV": -0.3}}, "shares_within_0.3_eV_of_the_valence_band_top_percent": {"O 2p": 94, "Ba 5d": 1, "Sr 4d": 1, "the rest": 4}, "shares_within_0.3_eV_of_the_conduction_band_bottom_percent": {"O 2p": 63, "Pb 6s": 22, "Pb 6p": 1, "Sr 4d": 1, "Ba 5d": 1, "the rest": 13}, "shares_of_the_highest_filled_state_percent": {"O 2p": 94, "the rest": 6}, "shares_of_the_lowest_empty_state_percent": {"O 2p": 68, "Pb 6s": 17, "the rest": 14}}, "ground_state": {"method": "r²SCAN", "program": "our DFT code", "energy_above_hull_meV_per_atom": 9, "magnetic_order": "none"}, "notes_on_the_results": {"notes": ["The highest energy at which Ba 5p holds most of the states is −9.93 eV, and the next band begins 1.20 eV above that.", "The remaining notes are on the crystal's structure and ground state.", "At its size, the gap in r²SCAN is typically 20 to 40% too narrow, by our tests, and can be under half the real one."]}, "run_times": {"this_property": ["Our DFT code, r²SCAN single point with density of states, 2 runs (20 atoms, 100 k-points, 630-point k-mesh for the density of states): 45 s to 1.8 min each on 16 vCPUs.", "Of these, the runs added for the analysis of the shells (methods run: r²SCAN) used 29 vCPU-minutes.", "Of these, the runs added for the analysis of the band edges (methods run: r²SCAN) used 12 vCPU-minutes.", "A calculation may also rest on runs that weren't added for it."]}}